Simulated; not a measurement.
{"series": "AlN with 2 X on cation sites and 2 C on anion sites, in a cell of 48 formula units, stress-free", "what_changes": "the element X", "about": "These values are gathered from the members' own records, and the series may have further members that aren't given here. A pair of members is compared in the methods that have both. The methods disagree on it if two put it in opposite orders, each by more than any stated margin, and it's otherwise too close to tell if one is within that margin. Signs are counted likewise. A percentage is null where the mean size is within the margin. Agreement between methods doesn't show that they're right.", "quantities": [{"quantity": "the rock salt phase's energy over the wurtzite phase's, in meV per formula unit", "methods_and_checks": ["DFT, from structures that the learned potential PET-MAD proposed. Each semilocal functional has its own relaxations, and any other method is a single point on those of r²SCAN+rVV10. Rock salt's cations are always quasi-random. The nearest checks against measurements follow, for r²SCAN+rVV10. The dopant's share past which rock salt is lower than wurtzite, against where it first appears in films: 33% off on 4 values (mark 25%). This missed our marks. It's 49% against 35 to 40% in AlScN, 37% against 58% in ZnMgO, and 19% against 30% in AlCrN."], "members": [{"member": "Si", "r²SCAN+rVV10": 355.1, "r²SCAN": 396.4, "PBEsol": 255.4, "LDA": 242.6, "HSE06": 342.8}, {"member": "Ti", "r²SCAN+rVV10": 281.6, "r²SCAN": 323.4, "PBEsol": 188.1, "LDA": 173.2, "HSE06": 272.8}, {"member": "Hf", "r²SCAN+rVV10": 301.9, "r²SCAN": 343.5, "PBEsol": 207.2, "LDA": 194.9, "HSE06": 293.2}], "agreement": {"margin": 2.0, "all methods": {"on_each_member's_sign": {"agree": 3, "disagree": 0}, "on_each_pair's_order": {"agree": 3, "disagree": 0}}, "r²SCAN against r²SCAN+rVV10": {"on_each_member's_sign": {"agree": 3, "disagree": 0}, "on_each_pair's_order": {"agree": 3, "disagree": 0}, "mean_difference": 41.6, "mean_absolute_difference_as_percent_of_the_mean_size": 13.3, "mean_absolute_difference_in_changes_between_members_as_percent_of_their_mean_size": 0.7}, "PBEsol against r²SCAN+rVV10": {"on_each_member's_sign": {"agree": 3, "disagree": 0}, "on_each_pair's_order": {"agree": 3, "disagree": 0}, "mean_difference": -96.0, "mean_absolute_difference_as_percent_of_the_mean_size": 30.7, "mean_absolute_difference_in_changes_between_members_as_percent_of_their_mean_size": 8.4}, "LDA against r²SCAN+rVV10": {"on_each_member's_sign": {"agree": 3, "disagree": 0}, "on_each_pair's_order": {"agree": 3, "disagree": 0}, "mean_difference": -109.0, "mean_absolute_difference_as_percent_of_the_mean_size": 34.9, "mean_absolute_difference_in_changes_between_members_as_percent_of_their_mean_size": 7.5}, "HSE06 against r²SCAN+rVV10": {"on_each_member's_sign": {"agree": 3, "disagree": 0}, "on_each_pair's_order": {"agree": 3, "disagree": 0}, "mean_difference": -9.93, "mean_absolute_difference_as_percent_of_the_mean_size": 3.2, "mean_absolute_difference_in_changes_between_members_as_percent_of_their_mean_size": 4.9}}}, {"quantity": "the wurtzite phase's gap, in eV", "methods_and_checks": ["DFT, from structures that the learned potential PET-MAD proposed. Each semilocal functional has its own relaxations, and any other method is a single point on those of r²SCAN+rVV10. The gap counts a defect's level. The nearest checks against measurements follow. The HSE06 gap, against AlScN, AlBN, AlYN and ZnMgO films: 12% off on 13 values (mark 10%); the changes are 39% off; 7 of 8 go the right way. This missed our marks."], "members": [{"member": "Si", "r²SCAN+rVV10": 4.39, "r²SCAN": 4.4, "PBEsol": 3.69, "LDA": 3.97, "HSE06": 5.08}, {"member": "Ti", "r²SCAN+rVV10": 3.82, "r²SCAN": 3.82, "PBEsol": 3.36, "LDA": 3.36, "HSE06": 4.83}, {"member": "Hf", "r²SCAN+rVV10": 4.03, "r²SCAN": 4.05, "PBEsol": 3.51, "LDA": 3.5, "HSE06": 4.78}], "agreement": {"margin": 0.03, "all methods": {"on_each_member's_sign": {"agree": 3, "disagree": 0}, "on_each_pair's_order": {"agree": 2, "disagree": 1}}, "r²SCAN against r²SCAN+rVV10": {"on_each_member's_sign": {"agree": 3, "disagree": 0}, "on_each_pair's_order": {"agree": 3, "disagree": 0}, "mean_difference": 0.01, "mean_absolute_difference_as_percent_of_the_mean_size": 0.2, "mean_absolute_difference_in_changes_between_members_as_percent_of_their_mean_size": 3.5}, "PBEsol against r²SCAN+rVV10": {"on_each_member's_sign": {"agree": 3, "disagree": 0}, "on_each_pair's_order": {"agree": 3, "disagree": 0}, "mean_difference": -0.56, "mean_absolute_difference_as_percent_of_the_mean_size": 13.7, "mean_absolute_difference_in_changes_between_members_as_percent_of_their_mean_size": 42.1}, "LDA against r²SCAN+rVV10": {"on_each_member's_sign": {"agree": 3, "disagree": 0}, "on_each_pair's_order": {"agree": 3, "disagree": 0}, "mean_difference": -0.47, "mean_absolute_difference_as_percent_of_the_mean_size": 11.5, "mean_absolute_difference_in_changes_between_members_as_percent_of_their_mean_size": 19.3}, "HSE06 against r²SCAN+rVV10": {"on_each_member's_sign": {"agree": 3, "disagree": 0}, "on_each_pair's_order": {"agree": 2, "disagree": 1}, "mean_difference": 0.817, "mean_absolute_difference_as_percent_of_the_mean_size": 20.0, "mean_absolute_difference_in_changes_between_members_as_percent_of_their_mean_size": 56.1}}}, {"quantity": "the barrier to uniform reversal by the layered hexagonal structure, in meV per formula unit", "methods_and_checks": ["DFT, from structures that the learned potential PET-MAD proposed. Each semilocal functional has its own relaxations, and any other method is a single point on those of r²SCAN+rVV10. A barrier is its top over the starting state, so it leaves out the larger climb from any lower structure on the way. Barriers have no measured values. The nearest checks against measurements follow, for r²SCAN+rVV10. The steepest slope of a uniform reversal's energy against its polarisation, in stress-free cells, against alloy films' coercive fields: 4.0 times as large on 9 values (mark 50%). This missed our marks. In clamped AlScN it's 6 times. Films switch by nuclei and moving walls. That slope's relative changes, against those of coercive fields: the changes are 39% off; 12 of 14 go the right way. This met our marks."], "members": [{"member": "Si", "r²SCAN+rVV10": 247.1, "r²SCAN": 256.2, "PBEsol": 212.8, "LDA": 212.2, "HSE06": 244.9}, {"member": "Ti", "r²SCAN+rVV10": 203.5, "r²SCAN": 212.2, "PBEsol": 171.2, "LDA": 170.1, "HSE06": 201.1}, {"member": "Hf", "r²SCAN+rVV10": 205.2, "r²SCAN": 213.7, "PBEsol": 172.6, "LDA": 172.0, "HSE06": 203.1}], "agreement": {"margin": 2.0, "all methods": {"on_each_member's_sign": {"agree": 3, "disagree": 0}, "on_each_pair's_order": {"agree": 2, "disagree": 0, "too_close_to_tell": 1}}, "r²SCAN against r²SCAN+rVV10": {"on_each_member's_sign": {"agree": 3, "disagree": 0}, "on_each_pair's_order": {"agree": 2, "disagree": 0, "too_close_to_tell": 1}, "mean_difference": 8.77, "mean_absolute_difference_as_percent_of_the_mean_size": 4.0, "mean_absolute_difference_in_changes_between_members_as_percent_of_their_mean_size": 1.4}, "PBEsol against r²SCAN+rVV10": {"on_each_member's_sign": {"agree": 3, "disagree": 0}, "on_each_pair's_order": {"agree": 2, "disagree": 0, "too_close_to_tell": 1}, "mean_difference": -33.1, "mean_absolute_difference_as_percent_of_the_mean_size": 15.1, "mean_absolute_difference_in_changes_between_members_as_percent_of_their_mean_size": 4.6}, "LDA against r²SCAN+rVV10": {"on_each_member's_sign": {"agree": 3, "disagree": 0}, "on_each_pair's_order": {"agree": 2, "disagree": 0, "too_close_to_tell": 1}, "mean_difference": -33.8, "mean_absolute_difference_as_percent_of_the_mean_size": 15.5, "mean_absolute_difference_in_changes_between_members_as_percent_of_their_mean_size": 3.9}, "HSE06 against r²SCAN+rVV10": {"on_each_member's_sign": {"agree": 3, "disagree": 0}, "on_each_pair's_order": {"agree": 2, "disagree": 0, "too_close_to_tell": 1}, "mean_difference": -2.23, "mean_absolute_difference_as_percent_of_the_mean_size": 1.0, "mean_absolute_difference_in_changes_between_members_as_percent_of_their_mean_size": 0.7}}}, {"quantity": "the barrier on the lowest free path found, in meV per formula unit", "methods_and_checks": ["DFT, from structures that the learned potential PET-MAD proposed. Each semilocal functional has its own relaxations, and any other method is a single point on those of r²SCAN+rVV10. A barrier is its top over the starting state, so it leaves out the larger climb from any lower structure on the way. On a free path the rows of atoms needn't reverse in step, so its barrier depends on the cell's size. The main method is r²SCAN+rVV10. The other methods have only the saddle that is highest in the main one. Barriers have no measured values. The nearest checks against measurements follow, for r²SCAN+rVV10. The steepest slope of a uniform reversal's energy against its polarisation, in stress-free cells, against alloy films' coercive fields: 4.0 times as large on 9 values (mark 50%). This missed our marks. In clamped AlScN it's 6 times. Films switch by nuclei and moving walls. That slope's relative changes, against those of coercive fields: the changes are 39% off; 12 of 14 go the right way. This met our marks."], "members": [{"member": "Si", "r²SCAN+rVV10": 91.5, "r²SCAN": 88.1, "PBEsol": 89.1, "LDA": 92.3, "HSE06": 88.8}, {"member": "Ti", "r²SCAN+rVV10": 90.7, "r²SCAN": 87.2, "PBEsol": 88.1, "LDA": 91.5, "HSE06": 87.7}, {"member": "Hf", "r²SCAN+rVV10": 82.5, "r²SCAN": 79.7, "PBEsol": 80.0, "LDA": 82.8, "HSE06": 79.8}], "agreement": {"margin": 2.0, "all methods": {"on_each_member's_sign": {"agree": 3, "disagree": 0}, "on_each_pair's_order": {"agree": 2, "disagree": 0, "too_close_to_tell": 1}}, "r²SCAN against r²SCAN+rVV10": {"on_each_member's_sign": {"agree": 3, "disagree": 0}, "on_each_pair's_order": {"agree": 2, "disagree": 0, "too_close_to_tell": 1}, "mean_difference": -3.23, "mean_absolute_difference_as_percent_of_the_mean_size": 3.7, "mean_absolute_difference_in_changes_between_members_as_percent_of_their_mean_size": 7.8}, "PBEsol against r²SCAN+rVV10": {"on_each_member's_sign": {"agree": 3, "disagree": 0}, "on_each_pair's_order": {"agree": 2, "disagree": 0, "too_close_to_tell": 1}, "mean_difference": -2.5, "mean_absolute_difference_as_percent_of_the_mean_size": 2.8, "mean_absolute_difference_in_changes_between_members_as_percent_of_their_mean_size": 2.2}, "LDA against r²SCAN+rVV10": {"on_each_member's_sign": {"agree": 3, "disagree": 0}, "on_each_pair's_order": {"agree": 2, "disagree": 0, "too_close_to_tell": 1}, "mean_difference": 0.633, "mean_absolute_difference_as_percent_of_the_mean_size": 0.7, "mean_absolute_difference_in_changes_between_members_as_percent_of_their_mean_size": 5.6}, "HSE06 against r²SCAN+rVV10": {"on_each_member's_sign": {"agree": 3, "disagree": 0}, "on_each_pair's_order": {"agree": 2, "disagree": 0, "too_close_to_tell": 1}, "mean_difference": -2.8, "mean_absolute_difference_as_percent_of_the_mean_size": 3.2, "mean_absolute_difference_in_changes_between_members_as_percent_of_their_mean_size": 3.3}}}, {"quantity": "the polarisation that reverses by the layered hexagonal structure, in μC/cm²", "methods_and_checks": ["DFT, from structures that the learned potential PET-MAD proposed. Each semilocal functional has its own relaxations, and any other method is a single point on those of r²SCAN+rVV10. The nearest checks against measurements follow, for r²SCAN+rVV10. The polarisation, against the remanent one of AlScN, AlBN, AlYN, AlGdN, GaScN and ZnMgO films: 7% off on 15 values (mark 10%); the changes are 37% off; 6 of 6 go the right way. This met our marks."], "members": [{"member": "Si", "r²SCAN+rVV10": 136.6, "r²SCAN": 136.4, "PBEsol": 135.5, "LDA": 137.7}, {"member": "Ti", "r²SCAN+rVV10": 133.0, "r²SCAN": 132.9, "PBEsol": 131.8, "LDA": 133.8}, {"member": "Hf", "r²SCAN+rVV10": 129.7, "r²SCAN": 129.6, "PBEsol": 128.4, "LDA": 130.4}], "agreement": {"margin": 0.3, "all methods": {"on_each_member's_sign": {"agree": 3, "disagree": 0}, "on_each_pair's_order": {"agree": 3, "disagree": 0}}, "r²SCAN against r²SCAN+rVV10": {"on_each_member's_sign": {"agree": 3, "disagree": 0}, "on_each_pair's_order": {"agree": 3, "disagree": 0}, "mean_difference": -0.133, "mean_absolute_difference_as_percent_of_the_mean_size": 0.1, "mean_absolute_difference_in_changes_between_members_as_percent_of_their_mean_size": 1.4}, "PBEsol against r²SCAN+rVV10": {"on_each_member's_sign": {"agree": 3, "disagree": 0}, "on_each_pair's_order": {"agree": 3, "disagree": 0}, "mean_difference": -1.2, "mean_absolute_difference_as_percent_of_the_mean_size": 0.9, "mean_absolute_difference_in_changes_between_members_as_percent_of_their_mean_size": 2.9}, "LDA against r²SCAN+rVV10": {"on_each_member's_sign": {"agree": 3, "disagree": 0}, "on_each_pair's_order": {"agree": 3, "disagree": 0}, "mean_difference": 0.867, "mean_absolute_difference_as_percent_of_the_mean_size": 0.7, "mean_absolute_difference_in_changes_between_members_as_percent_of_their_mean_size": 5.8}}}]}